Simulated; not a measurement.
{"material": "amorphous Ge₃₆Te₃₉Se₂₅", "family": "selector and phase-change alloys", "design": {"base": "Se", "second": "Te", "second_percent": 39, "third": "Ge", "third_percent": 36, "fourth": null, "fourth_percent": 0}, "nominal_atomic_percent": {"Ge": 36.0, "Se": 25.0, "Te": 39.0}, "method": "One cell of this glass, which learned potentials quenched from the melt and DFT then relaxed. One cell's values scatter about the glass's. The melts were cooled under a load, which was chosen to bring six trial glasses near their measured densities. So fast a quench leaves more disorder than a real glass has, and the composition may really crystallise or unmix. VASP then calculated the cells in r²SCAN+rVV10 at one k-point, without spin. A cell counts as relaxed if no force is over 0.15 eV/Å. A learned potential proposes how the ions follow a strain or a field, and directions in which it slides are pinned. That can leave one cell's modulus a fifth too high. The moduli are Voigt's averages, an upper bound. Neighbours are counted within 0.4 Å of the sum of their covalent radii but not across four-membered rings, and their means are over the atoms. The mean bond length averages each kind of bond's median. The formation energy is from the elements' crystals and molecules, whose runs had their own cutoff and k-meshes, with no correction. The electrons' responses are plain r²SCAN's. The spectrum is of independent electrons on a finer mesh, with the empty bands raised by HSE06's shift. Tauc's line is fitted where α is 100,000 to 400,000 per cm. The index is at 1550 nm, from that spectrum alone. The index leaves out the defects' absorption, below the Tauc gap or under 0.25 eV in r²SCAN. A nearly gapless cell's index can be a fifth from the others'.", "check_against_measurements": {"summary": "Against measurements on chalcogenide films and glasses, this method's mean error, and its root-mean-square error in a change, were: density 3% low and 4% (32 cases, and 1 with no value); Young's modulus 14% low and 20% (32 cases); index 7% high and 11% (18 cases); dielectric constant κ 4% high and 24% (8 cases, and 2 with no value); Tauc gap 22% low and 29% (27 cases). Over amorphous materials of all sorts, they were 1% high and 2% for 50 bond lengths, and 1% high and 13% for 53 coordination numbers. Between like materials the Tauc gap did no better than predicting no change. There were too few cases to judge dielectric constant κ. No formation energy or thermal conductivity was compared.", "properties": {"density": {"bar": "met", "least_change_taken_as_resolved": "10%"}, "Young's modulus": {"bar": "missed, with an error in a change of 20%, against a bar of 13% and 44% for predicting no change", "least_change_taken_as_resolved": "22%"}, "refractive index": {"bar": "missed, with an error in a change of 11%, against a bar of 3.5% and 22% for predicting no change", "least_change_taken_as_resolved": "13%"}, "mean bond length": {"bar": "missed, with an error in a change of 2.7% among films, against a bar of 2% and 22% for predicting no change", "least_change_taken_as_resolved": "4%"}, "mean coordination number": {"bar": "missed, with an error in a change of 13% (15% among films), against a bar of 10% and 69% for predicting no change", "least_change_taken_as_resolved": "17%"}}, "failed": {"Tauc gap, between like materials": "an error in a change of 29%, against a bar of 9% and 24% for predicting no change"}}, "atoms_in_the_cell": {"Ge": 36, "Se": 25, "Te": 39}, "density_g_per_cm3": 5.084, "youngs_modulus_gpa": 22.53, "mean_coordination": 2.8, "mean_bond_length_angstrom": 2.58, "formation_energy_ev_per_atom": -0.034, "static_dielectric_constant": 20.318, "refractive_index": 3.943, "tauc_gap_ev": 0.653, "bulk_modulus_gpa": 18.466, "shear_modulus_gpa": 8.688, "electronic_dielectric_constant": 12.563, "hse06_gap_between_levels_at_gamma_ev": 0.753, "failures": [], "structure_from_the_learned_potential": {"cubic_cell_side_angstrom": 14.639, "positions_angstrom": {"Ge": [[7.157, 2.256, 6.958], [5.655, 3.164, 0.458], [10.019, 2.109, 1.282], [11.472, 4.013, 14.09], [14.136, 6.962, 6.037], [2.877, 7.611, 11.236], [12.027, 8.374, 9.403], [14.237, 6.467, 12.154], [2.797, 8.346, 4.577], [1.347, 0.435, 9.292], [5.858, 6.623, 13.361], [11.858, 8.233, 4.089], [9.079, 8.535, 14.229], [0.086, 3.704, 0.475], [4.364, 2.689, 9.333], [11.092, 5.065, 5.537], [1.177, 12.479, 3.781], [13.863, 2.997, 11.557], [4.898, 9.816, 13.791], [3.099, 4.178, 2.746], [10.267, 10.587, 2.148], [1.596, 5.421, 4.448], [9.689, 10.19, 5.914], [1.123, 1.137, 3.069], [6.54, 10.323, 7.792], [7.284, 4.705, 13.992], [11.025, 1.754, 6.534], [8.482, 9.869, 9.378], [2.379, 12.625, 0.13], [9.635, 1.463, 4.521], [9.848, 2.294, 10.567], [7.382, 0.84, 12.722], [11.921, 10.761, 13.047], [10.02, 13.125, 10.853], [4.454, 11.246, 2.666], [3.995, 10.863, 7.317]], "Se": [[11.829, 8.827, 1.786], [7.112, 8.582, 12.716], [3.371, 1.817, 3.148], [12.814, 6.083, 3.969], [3.374, 6.477, 5.87], [7.607, 11.322, 5.892], [13.289, 9.307, 5.596], [14.191, 2.953, 2.679], [0.575, 14.601, 5.041], [7.599, 0.52, 5.369], [9.685, 7.955, 5.066], [2.682, 10.503, 1.241], [13.79, 1.228, 10.016], [4.417, 5.755, 11.621], [3.612, 13.147, 3.764], [10.683, 10.241, 8.243], [4.378, 9.409, 10.985], [4.606, 7.675, 0.393], [13.648, 2.023, 13.754], [6.32, 1.299, 8.99], [13.377, 5.653, 14.609], [0.987, 4.483, 11.537], [1.493, 7.735, 13.121], [1.387, 7.446, 2.961], [10.58, 0.188, 2.786]], "Te": [[11.538, 4.333, 11.331], [0.59, 12.86, 8.221], [5.544, 4.096, 6.088], [6.789, 7.686, 7.224], [10.107, 0.405, 12.67], [4.709, 13.318, 6.853], [13.042, 3.208, 6.074], [5.215, 5.061, 8.707], [3.746, 2.216, 11.818], [1.072, 11.808, 12.679], [0.443, 13.966, 1.276], [1.759, 10.292, 5.975], [11.035, 8.453, 12.03], [9.352, 3.764, 3.371], [7.939, 9.396, 2.052], [3.105, 14.271, 11.073], [10.916, 11.881, 4.339], [7.466, 1.2, 0.797], [5.19, 9.174, 4.036], [10.397, 12.154, 0.087], [2.644, 11.232, 9.619], [1.401, 7.341, 9.054], [12.341, 6.125, 8.044], [9.389, 3.443, 7.733], [9.144, 13.705, 8.462], [14.098, 10.314, 14.397], [2.528, 4.331, 0.156], [4.606, 13.82, 14.419], [8.286, 11.338, 11.596], [12.49, 12.301, 11.007], [9.348, 5.927, 0.363], [11.766, 14.13, 7.498], [6.423, 11.801, 1.009], [5.673, 4.689, 2.626], [14.398, 9.506, 9.646], [8.292, 7.267, 9.517], [7.608, 3.423, 11.683], [6.117, 12.7, 9.196], [2.458, 2.123, 7.677]]}}, "structure_relaxed_by_dft": {"cubic_cell_side_angstrom": 14.619, "positions_angstrom": {"Ge": [[7.311, 2.062, 6.825], [5.625, 3.006, 0.509], [10.042, 2.035, 1.108], [11.477, 4.171, 14.19], [14.185, 7.04, 6.009], [3.035, 7.587, 11.031], [12.0, 8.35, 9.365], [14.286, 6.552, 12.072], [2.781, 8.159, 4.653], [1.066, 0.61, 9.519], [5.858, 6.597, 13.406], [11.852, 8.264, 4.047], [9.076, 8.578, 14.22], [0.128, 3.813, 0.391], [4.545, 2.477, 9.358], [11.113, 5.091, 5.508], [0.971, 12.501, 3.851], [13.735, 3.15, 11.51], [4.795, 9.756, 13.929], [3.067, 4.162, 2.686], [10.213, 10.607, 2.139], [1.517, 5.241, 4.437], [9.625, 10.209, 5.902], [1.028, 1.166, 2.982], [6.422, 10.071, 7.626], [7.271, 4.617, 14.035], [11.158, 1.793, 6.491], [8.279, 10.01, 9.386], [2.27, 12.508, 0.189], [9.876, 1.47, 4.412], [9.998, 2.262, 10.629], [7.579, 0.698, 12.719], [11.893, 10.751, 12.963], [10.139, 13.132, 10.93], [4.369, 11.105, 2.739], [3.975, 10.851, 7.148]], "Se": [[11.793, 8.841, 1.742], [7.055, 8.607, 12.777], [3.301, 1.765, 3.004], [12.852, 6.119, 3.96], [3.322, 6.259, 5.924], [7.531, 11.302, 5.878], [13.245, 9.372, 5.568], [14.169, 3.05, 2.588], [0.445, 0.087, 5.003], [7.864, 0.394, 5.219], [9.665, 7.981, 5.039], [2.544, 10.386, 1.352], [13.441, 1.51, 9.843], [4.478, 5.736, 11.608], [3.526, 13.064, 3.763], [10.504, 10.263, 8.241], [4.63, 9.342, 10.696], [4.639, 7.608, 0.54], [13.603, 2.129, 13.708], [6.507, 1.065, 8.909], [13.447, 5.816, 14.598], [0.988, 4.513, 11.444], [1.626, 7.878, 12.871], [1.359, 7.336, 3.001], [10.899, 0.261, 2.664]], "Te": [[11.424, 4.492, 11.417], [0.63, 12.938, 8.445], [5.608, 3.848, 6.072], [7.007, 7.548, 7.121], [10.374, 0.424, 12.774], [4.38, 13.357, 6.576], [13.15, 3.335, 6.083], [5.439, 4.831, 8.711], [4.302, 1.958, 11.885], [1.13, 11.624, 12.631], [0.271, 13.821, 1.337], [1.726, 10.17, 5.955], [10.894, 8.489, 11.883], [9.482, 3.741, 3.227], [7.937, 9.272, 2.035], [2.082, 0.28, 11.903], [10.789, 11.944, 4.323], [7.497, 1.033, 0.819], [5.157, 9.039, 4.109], [10.425, 12.204, 0.09], [2.96, 11.21, 9.638], [1.639, 7.488, 8.771], [12.371, 6.076, 8.027], [9.423, 3.354, 7.751], [9.305, 13.793, 8.559], [14.047, 10.164, 14.304], [2.563, 4.436, 0.09], [4.501, 13.699, 14.504], [8.144, 11.537, 11.538], [12.616, 12.237, 10.919], [9.295, 5.978, 0.412], [11.778, 14.036, 7.399], [6.332, 11.634, 1.03], [5.675, 4.548, 2.681], [14.408, 9.467, 9.535], [8.138, 7.392, 9.667], [7.669, 3.332, 11.689], [5.007, 13.233, 9.368], [2.438, 2.135, 7.919]]}}, "run_times": ["melt and quench on a learned NEP in LAMMPS, and an anneal on PET-MAD-S 1.6, 6 runs (100 atoms): 962 to 1,102 s each on 4 vCPUs (AMD EPYC).", "r²SCAN+rVV10 relaxation in VASP, 6 runs (100 atoms): 597 to 1,720 s each on 16 vCPUs (AMD EPYC, Intel Xeon).", "r²SCAN response to a field in VASP, with no result: 65 s on 16 vCPUs (Intel Xeon).", "r²SCAN+rVV10 elastic constants in VASP, 6 runs (100 atoms): 626 to 1,224 s each on 16 vCPUs (AMD EPYC, Intel Xeon).", "HSE06 levels in VASP, 4 runs (100 atoms): 171 to 296 s each on 16 vCPUs (AMD EPYC, Intel Xeon).", "r²SCAN optical spectrum in VASP, 4 runs (100 atoms): 420 to 945 s each on 16 vCPUs (AMD EPYC, Intel Xeon).", "r²SCAN response to a field in VASP, 3 runs (100 atoms): 1,526 to 3,342 s each on 16 vCPUs (AMD EPYC, Intel Xeon).", "r²SCAN+rVV10 force constants in VASP, 3 runs (100 atoms): 452 to 757 s each on 16 vCPUs (AMD EPYC)."]}